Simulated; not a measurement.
{"formula": "Ba4Cu3SnO9", "space_group": "Pm-3n", "property": "band gap and magnetic moments under pressure", "method": {"name": "r²SCAN, from cells of slightly less and more volume with the shape and atoms relaxed, at 0 K", "program": "dft", "known_error": "In our tests of r²SCAN on nine mostly stiff crystals without moments, the gap's dE/d ln V was on average 1.0 eV from the measured one and its dE/dP 7 meV per GPa, though a soft crystal's error per GPa can be many times that, and those tests say nothing of a magnet's slopes."}, "notes": ["The slopes leave out spin–orbit coupling, which can change them.", "The remaining notes are on the crystal's structure and ground state.", "r²SCAN can choose the wrong magnetic order, or give one to a crystal that really has none."], "caution": "The crystal's structure or ground state is in some doubt; see the notes after the results.", "structure": {"cell": {"a": 7.978}, "sites": [["Ba", "8e", 0.25, 0.25, 0.25], ["Cu", "6b", 0, 0.5, 0.5], ["Sn", "2a", 0, 0, 0], ["O", "6c", 0.25, 0, 0.5], ["O", "12f", 0.2598, 0, 0]], "relaxed_in": "r²SCAN", "starting_structure": "a calculated one from the Materials Project"}, "values": {"gap_slope_with_pressure_meV_per_GPa": 8.2, "gap_slope_with_log_volume_eV": -1.0, "least_direct_gap_slope_with_log_volume_eV": -3.36, "log_moment_slope_with_log_volume": 0.21, "hydrostatic_bulk_modulus_GPa": 123}, "ground_state": {"method": "r²SCAN", "program": "dft", "energy_above_hull_meV_per_atom": 35, "band_gap_eV": 0.35, "band_gap_with_spin_orbit_eV": 0.35, "magnetic_order": "antiferromagnetic"}, "notes_on_the_results": {"notes": ["With 1% less and more volume (steps of 0.01 in ln V), and the shape and atoms relaxed, in the same magnetic order, the pressure changes by +1.26 and −1.20 GPa, which is a bulk modulus of 123 GPa.", "The r²SCAN gap changes by +10 meV when squeezed and by −10 meV when stretched, so dE/d ln V is −1.00 eV and dE/dP is 8.2 meV per GPa.", "The least direct gap changes by +34 meV when squeezed and by −33 meV when stretched, so its dE/d ln V is −3.36 eV and its dE/dP is 27.3 meV per GPa.", "The integral of the spin density's size, which is 0.13 μB per atom, changes by −0.22% when squeezed and by +0.20% when stretched, so d ln m/d ln V is 0.21.", "The remaining notes are on the crystal's structure and ground state.", "Without a U, the gap in r²SCAN of a compound with moments on an open d shell can be several times too narrow."]}, "run_times": {"this_property": ["r²SCAN relaxation in a fixed cell, 5 runs (34 atoms, 5×5×5 k-mesh, spin-polarised): from 51 s (1 step) to 1.9 min (4 steps) on 16 vCPUs (AMD EPYC), summing to 6.2 min.", "r²SCAN single point with band energies, 3 runs (34 atoms, 5×5×5 k-mesh, bands at 41 k-points, spin-polarised): 50 to 64 s each on 16 vCPUs (AMD EPYC), summing to 2.8 min.", "Together these used 2.4 vCPU-hours."]}}